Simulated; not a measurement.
{"formula": "CsK2TiF6", "space_group": "P2_1/c", "property": "band gap", "method": {"name": "HSE06, without phonons or spin–orbit coupling", "program": "dft", "known_error": "In our tests on 44 magnetic insulators of 3d metals, HSE06 missed the measured gap, mostly an edge of absorption, by 0.7 eV on average, and was usually too wide."}, "notes": ["The least direct gap is taken within one spin.", "Excitations within a partly filled d shell can absorb light far below this gap.", "Coordinates of k are in the reciprocal axes of the conventional cell.", "The remaining notes are on the crystal's structure and ground state.", "r²SCAN+U can choose the wrong magnetic order, or give one to a crystal that really has none.", "A U can give moments to a compound with one d electron that really has none, as it does the metal SrVO₃, and VO₂, whose ions really pair."], "caution": "The crystal's structure or ground state is in some doubt; see the notes after the results.", "structure": {"cell": {"a": 6.233, "b": 6.789, "c": 10.773, "beta": 124.6}, "sites": [["Cs", "2a", 0, 0, 0], ["K", "4e", 0.218, 0.0284, 0.728], ["Ti", "2d", 0.5, 0, 0.5], ["F", "4e", 0.215, 0.1432, 0.4869], ["F", "4e", 0.2393, 0.7167, 0.8769], ["F", "4e", 0.4365, 0.1235, 0.3147]], "relaxed_in": "r²SCAN+U (U = 1.4 eV on Ti)", "starting_structure": "a calculated one from the Alexandria database"}, "values": {"band_gap_eV": 3.27, "gap_type": "indirect, but nearly direct", "valence_top_at": "zone-boundary point k = (0.5, 0, 0)", "conduction_bottom_at": "Γ", "least_direct_gap_eV": 3.29, "least_direct_gap_at": "Γ", "sizes_of_the_largest_moments_within_atomic_spheres_μB": {"Ti": 0.72}}, "ground_state": {"method": "r²SCAN+U", "program": "dft", "energy_above_hull_meV_per_atom": 47, "band_gap_eV": 2.06, "magnetic_order": "ferromagnetic", "kind_of_order_is_decided_in_this_method": false}, "notes_on_the_results": {"notes": ["Both edges belong to the majority spin.", "The remaining notes are on the crystal's structure and ground state.", "The magnetic order is undecided, since the lowest states are too close to rank with confidence."]}, "run_times": {"this_property": ["HSE06 single point with band energies (20 atoms, 24 k-points, bands at 4 k-points, spin-polarised): 2.5 min on 16 vCPUs (Intel Xeon)."]}}